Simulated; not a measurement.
{"formula": "InMo3Te3", "space_group": "P6_3/m", "property": "orbital make-up of the electronic states", "method": {"name": "r²SCAN+rVV10, with Löwdin's projections of the states", "program": "our DFT code", "known_error": "In our tests on 61 crystals, our DFT code and VASP agreed within 0.05 eV on a centre and 1 point on a share nine times in ten, but another choice of orbitals often changes a share by 10 to 60% of itself, and typically moves a centre by 0.1 eV, or by 0.3 for an early metal's d and 0.7 for a metal's p."}, "notes": ["Our DFT code projects the states on free atoms' orbitals, made orthogonal by Löwdin's method, and our own script averages over energy, so counts and shares are approximate.", "A shell's centre is the mean energy of the middle 80% of its filled states, over all its element's atoms, and its marks are the means around their 10% and 90% points. Its count includes its share of the bonds, so a formally empty shell has one too.", "Energies are from the Fermi level, and states are counted down to −17 eV. A shell may have gaps between its marks, so its centre is a mean and needn't be a level. Weight in a distant band can pull a mark far out, and the centre too.", "Densities of states are of both spins, and are converged to about 5%, except beside narrow peaks and in dips. Those at the Fermi level are averaged over about 0.1 eV, so beside a steep edge they take in its tail.", "The rest of the states lies in shells that aren't named, such as most elements' outer s, or in no orbital, as between the atoms. Most metals' empty p shells aren't projected on, so their neighbours' counts and shares take in part of that weight.", "These states are calculated without spin–orbit coupling, which would split In 5p and Te 5p."], "structure": {"cell": {"a": 9.456, "c": 4.581}, "sites": [["In", "2c", "1/3", "2/3", 0.25], ["Mo", "6h", 0.03, 0.1736, 0.25], ["Te", "6h", 0.373, 0.3073, 0.25]], "relaxed_in": "r²SCAN+rVV10", "starting_structure": "a calculated one from the Materials Project"}, "values": {"filled_shells": {"In 5s": {"electrons_per_atom": 1.9, "centre_eV": -4.26, "lower_mark_eV": -6.5, "upper_mark_eV": -1.5}, "In 5p": {"electrons_per_atom": 1.1, "centre_eV": null, "lower_mark_eV": null, "upper_mark_eV": -1.6}, "Mo 4d": {"electrons_per_atom": 5.2, "centre_eV": -3.06, "lower_mark_eV": -5.6, "upper_mark_eV": -1.4}, "Te 5s": {"electrons_per_atom": 1.7, "centre_eV": -12.01, "lower_mark_eV": -12.6, "upper_mark_eV": -7.9}, "Te 5p": {"electrons_per_atom": 4.3, "centre_eV": -3.55, "lower_mark_eV": -5.8, "upper_mark_eV": -1.4}}, "states_at_the_fermi_level_per_eV_per_atom": 0.062, "mean_states_per_eV_per_atom_in_ranges_from_the_fermi_level": {"−1.5 to 0 eV": 0.36, "−0.3 to 0 eV": 0.046, "0 to 0.3 eV": 0.27, "0 to 1.5 eV": 0.77}, "shares_at_the_fermi_level_percent": {"Mo 4d": 76, "Te 5p": 12, "In 5p": 8, "Te 5s": 1, "the rest": 3}, "states_at_the_fermi_level_per_eV_per_atom_of_its_element": {"In 5s": 0.001, "In 5p": 0.034, "Mo 4d": 0.11, "Te 5s": 0.002, "Te 5p": 0.017}}, "ground_state": {"method": "r²SCAN+rVV10", "program": "our DFT code", "energy_above_hull_meV_per_atom": 0, "magnetic_order": "none"}, "notes_on_the_results": {"notes": ["Part of In 5p lies far down, among the s bands, which pull its lower mark down to −12.3 eV, and can pull its centre too, which comes out at −5.08 eV, so neither is given as a value.", "Within 1.5 eV of the Fermi level the density of states, per eV and atom and averaged over about 0.1 eV, is highest (1.45) at the lower end of that range. Within 1.5 eV of the Fermi level it is lowest (0.046) at −0.25 eV."]}, "run_times": {"this_property": ["Our DFT code, r²SCAN+rVV10 single point with density of states (14 atoms, 112 k-points, 896-point k-mesh for the density of states): 30 s on 16 vCPUs (AMD EPYC)."]}}